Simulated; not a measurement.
{"formula": "MgAgAu14", "space_group": "P4/mmm", "property": "relaxed structure and formation energy", "method": {"name": "r²SCAN", "program": "dft", "known_error": "On alloys and other crystals with few anions or none in our tests, it missed measured formation enthalpies by 0.05 eV per atom and volumes by 1.5% on average. Its competing phases and elements may have used any of our builds. Put on one zero, their energies agreed within 0.13 meV per atom in nine of ten, but about one magnetic run in fifty ended in another state."}, "notes": ["A learned potential took the relaxation's first steps, and DFT finished it. No distortion of lower symmetry was looked for, except any that an order of spins or orbitals brings, so the crystal may be unstable against one.", "The values with spin–orbit coupling rest on a further run, with no atom moved. All the others leave it out.", "The hull is built from a list of measured and predicted phases of these elements, in the same method. Most of those were relaxed by a learned potential and then loosely by DFT, which in a few left the potential's cell as it was.", "In our tests the cohesive energies of 22 transition metals missed by 0.4 eV per atom on average, and a compound carries its elements' errors in proportion.", "The states at the Fermi level are averaged over about 0.1 eV.", "A label such as Au1 counts that element's sites, in the structure's order.", "The formation energy is relative to hcp Mg, fcc Ag and fcc Au.", "Our list of phases has no other structure of this formula, so none was compared."], "values": {"formation_energy_eV_per_atom": -0.116, "energy_above_hull_meV_per_atom": 5, "cohesive_energy_eV_per_atom": 3.4, "band_gap_eV": 0.0, "states_at_fermi_level_per_eV_per_atom": 0.27, "unenhanced_sommerfeld_coefficient_mJ_per_K2_per_mol_of_atoms": 0.65, "density_g_per_cm3": 17.19, "volume_Å3_per_atom": 17.45, "magnetic_order": "none", "formation_energy_with_spin_orbit_eV_per_atom": -0.115, "band_gap_with_spin_orbit_eV": 0.0, "states_at_fermi_level_with_spin_orbit_per_eV_per_atom": 0.29, "dimensions_of_bonding": 3, "is_polar": false, "nearest_neighbours_Å": {"Au–Au": 2.88, "Mg–Au": 2.89, "Ag–Au": 2.9}, "neighbours": {"Mg": "12 Au (8 at 2.89 and 4 at 2.90 Å) [cuboctahedron]", "Ag": "12 Au (4 at 2.90 and 8 at 2.91 Å) [cuboctahedron]", "Au1, Au2 and Au3": "12 Au at 2.90 to 2.94 Å [cuboctahedron]", "Au4": "8 Au at 2.90 Å, 2 Mg at 2.90 Å and 2 Ag at 2.90 Å [cuboctahedron]", "Au5": "10 Au at 2.88 to 2.94 Å, 1 Mg at 2.89 Å and 1 Ag at 2.91 Å [cuboctahedron]"}, "lowest_mixture_of_other_formulas": [{"formula": "MgAu10", "space_group": "C2/m", "share_of_atoms": 0.688, "formation_energy_eV_per_atom": -0.155, "structure_is_by_analogy": true}, {"formula": "AgAu3", "space_group": "Pm-3m", "share_of_atoms": 0.2, "formation_energy_eV_per_atom": -0.06, "structure_is_from": "the Materials Project"}, {"formula": "AgAu8", "space_group": "I4/mmm", "share_of_atoms": 0.113, "formation_energy_eV_per_atom": -0.028, "structure_is_from": "Alexandria"}], "energy_above_that_mixture_meV_per_atom": 5}, "structure": {"cell": {"a": 5.807, "c": 8.278}, "sites": [["Mg", "1a", 0, 0, 0], ["Ag", "1c", 0.5, 0.5, 0], ["Au", "1b", 0, 0, 0.5], ["Au", "1d", 0.5, 0.5, 0.5], ["Au", "2e", 0, 0.5, 0.5], ["Au", "2f", 0, 0.5, 0], ["Au", "8r", 0.2482, 0.2482, 0.2468]], "relaxed_in": "r²SCAN", "before_relaxation": {"source": "a calculated one from the Alexandria database", "space_group": "P4/mmm", "cell": {"a": 5.994, "c": 8.017}, "sites": [["Mg", "1a", 0, 0, 0], ["Ag", "1c", 0.5, 0.5, 0], ["Au", "1b", 0, 0, 0.5], ["Au", "1d", 0.5, 0.5, 0.5], ["Au", "2e", 0, 0.5, 0.5], ["Au", "2f", 0, 0.5, 0], ["Au", "8r", 0.2479, 0.2479, 0.2477]]}}, "notes_on_the_results": {"notes": ["The relaxed crystal is itself among the listed phases, one from Alexandria.", "No lower state came from starting with parallel spins."]}, "run_times": {"relaxation_and_ground_state": ["The learned potential PET-MAD, first guess at the structure, which DFT may not use (16 atoms): 12 s on 4 vCPUs (Intel Xeon).", "r²SCAN single point, 5 runs (16 atoms): from 15 s (36 k-points, spin-polarised) to 57 s (768 k-points) on 4 vCPUs, summing to 2.3 min.", "r²SCAN relaxation, 2 runs (16 atoms): 49 s (150 k-points, 6 steps) and 2.0 min (768 k-points, 5 steps) on 4 vCPUs (Intel Xeon).", "r²SCAN single point with band energies (16 atoms, 150 k-points, bands at 97 k-points): 51 s on 4 vCPUs (Intel Xeon 6975P-C).", "r²SCAN single point with density of states (16 atoms, 64 k-points, 512-point k-mesh for the density of states): 43 s on 4 vCPUs (Intel Xeon Platinum 8488C).", "r²SCAN+SOC single point with density of states (16 atoms, 64 k-points, 512-point k-mesh for the density of states): 2.1 min on 4 vCPUs (Intel Xeon 6975P-C).", "Together these used 36 vCPU-minutes."]}}